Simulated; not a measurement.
{"formula": "CaRh2PdGa4", "space_group": "R-3m", "property": "electric field gradients and quadrupole couplings", "method": {"name": "r²SCAN", "program": "dft", "known_error": "In our tests on 74 crystals, 83 quadrupole couplings of various elements lay typically 10% from the measured ones, and within 25% four times in five, though small ones can be far off."}, "notes": ["The gradients are for atoms at rest. Vzz is the tensor's principal value of largest size. A coupling is the size of eQVzz/h, for the isotope's tabulated quadrupole moment Q (Stone, IAEA, INDC(NDS)-0833, 2021). A site's number counts its element's sites in the structure's order."], "caution": "Some of these results are doubtful; see the notes after them.", "structure": {"cell": {"a": 4.213, "c": 26.784}, "sites": [["Ca", "3a", 0, 0, 0], ["Rh", "6c", 0, 0, 0.2304], ["Pd", "3b", 0, 0, 0.5], ["Ga", "6c", 0, 0, 0.1304], ["Ga", "6c", 0, 0, 0.4025]], "relaxed_in": "r²SCAN", "starting_structure": "a calculated one from the Alexandria database"}, "values": {"sites": {"Ca": {"Vzz_1e21_V_per_m2": 0.48, "asymmetry": 0.0, "isotope": "43Ca", "quadrupole_coupling_size_MHz": 0.473, "highest_NQR_line_MHz": 0.101}, "Rh": {"Vzz_1e21_V_per_m2": -0.63, "asymmetry": 0.0}, "Pd": {"Vzz_1e21_V_per_m2": null}, "Ga1": {"Vzz_1e21_V_per_m2": 4.99, "asymmetry": 0.0, "Vzz_axis": "along c (towards a neighbouring Rh)", "isotope": "69Ga", "quadrupole_coupling_size_MHz": 20.6, "highest_NQR_line_MHz": 10.3}, "Ga2": {"Vzz_1e21_V_per_m2": 0.72, "asymmetry": 0.0, "Vzz_axis": "along c (towards a neighbouring Pd)", "isotope": "69Ga", "quadrupole_coupling_size_MHz": 2.99, "highest_NQR_line_MHz": 1.5}}}, "ground_state": {"method": "r²SCAN", "program": "dft", "energy_above_hull_meV_per_atom": 102, "magnetic_order": "none"}, "notes_on_the_results": {"notes": ["In 10²¹ V/m², Vzz comes out as −0.02 (asymmetry 0.00) at Pd. That isn't given as a value, since it changes much with the k-points.", "At Ga2, a coarser mesh of k-points changes the gradient by 9%.", "By Löwdin's projections, Ga1's p orbital along the axis of Vzz holds 0.66 electrons, and the two across it 0.74 each on average; Ga2's p orbital along the axis of Vzz holds 0.77 electrons, and the two across it 0.72 each on average. These counts move charge from anions to cations, so they compare only between sites with like neighbours, and to about 0.03 electron. In our tests an imbalance of under 0.2 electron followed the gradient poorly.", "At Ca and Rh, a coarser mesh of k-points may change the gradient by up to a quarter, or by 0.04 × 10²¹ V/m² where it is small."]}, "run_times": {"this_property": ["r²SCAN single point with electric field gradients (8 atoms, 3,267 k-points): 11 s on 16 vCPUs (AMD EPYC).", "r²SCAN single point with electric field gradients (8 atoms, 1,350 k-points): 45 s on 4 vCPUs (Intel Xeon).", "r²SCAN single point (8 atoms, 722 k-points): 44 s on 4 vCPUs (Intel Xeon).", "Together these used 8.9 vCPU-minutes."]}}